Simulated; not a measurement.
{"formula": "Ba2YbCu3O7", "space_group": "Pmmm", "property": "altermagnetism and spin splitting", "method": {"name": "r²SCAN", "program": "dft", "known_error": "Its classing of a given order agreed with a second analysis for all 137 antiferromagnets in our tests, so it is as sure as the calculated order and structure."}, "notes": ["These values belong to the calculated collinear order, which may well not be the real one, and another order would have others.", "The values leave out spin–orbit coupling.", "The remaining notes are on the crystal's structure and ground state.", "r²SCAN binds trivalent Yb too weakly, by about 0.6 eV for each Yb atom beyond its usual error, and divalent YbCl₂ by 0.4, in our tests against measurement. It also puts Yb's filled 4f levels too high, which narrows the gap of a compound of divalent Yb or closes it. r²SCAN binds monovalent Cu in oxides too weakly against divalent Cu and the metal, by about 0.1 eV for each Cu atom in our test against measurement. So it makes Cu₂O unstable against CuO and Cu, though the real one is stable.", "r²SCAN can give a metal moments that are too large, or that the real one lacks, and can choose the wrong order."], "caution": "The crystal's structure or ground state is in some doubt; see the notes after the results.", "structure": {"cell": {"a": 3.801, "b": 3.858, "c": 11.616}, "sites": [["Ba", "2q", 0, 0, 0.3173], ["Yb", "1a", 0, 0, 0], ["Cu", "1h", 0.5, 0.5, 0.5], ["Cu", "2t", 0.5, 0.5, 0.1427], ["O", "1d", 0.5, 0, 0.5], ["O", "2r", 0, 0.5, 0.1197], ["O", "2s", 0.5, 0, 0.12], ["O", "2t", 0.5, 0.5, 0.3406]], "relaxed_in": "r²SCAN", "starting_structure": "a calculated one from the Open Quantum Materials Database"}, "values": {"is_altermagnet": false, "largest_spin_moment_within_a_sphere_μB": 0.88}, "ground_state": {"method": "r²SCAN", "program": "dft", "energy_above_hull_meV_per_atom": 9, "magnetic_order": "antiferromagnetic"}, "notes_on_the_results": {"notes": ["In the calculated order, spins are opposed in all of the Yb–Yb pairs at 3.80 Å and in all at 3.86 Å. The real crystal's pattern can be another.", "It isn't an altermagnet, since a translation takes one spin's atoms to the other's, which makes the two spins' bands the same at every k-point. None of the orders that were searched is one.", "The remaining notes are on the crystal's structure and ground state.", "With an open 4f shell on Yb, the crystal may really have a gap: in our tests r²SCAN left none in NaYbS₂, to which HSE06 gave 2.2 eV.", "Spin–orbit coupling takes the ground state's density of states at the Fermi level from 0.20 to 0.13 per eV per atom."]}}